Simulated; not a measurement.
{"formula": "Ca2NpIr3", "space_group": "R-3m", "property": "optical response and colour of a metal", "method": {"name": "r²SCAN", "program": "dft", "known_error": "In our tests on 21 metals, its reflectance near 633 nm missed the measured one by 4 percentage points in the median, but by 19 to 28 in copper, TiN and AuAl₂, and in an earlier test by 38 in VN."}, "notes": ["The spectrum is that of independent particles, without local fields or spin–orbit coupling. The free electrons' damping isn't calculated, but taken as 0.1 eV. The transitions between bands are smeared by 0.1 eV, and their lifetimes, which would smooth peaks and dips, are left out.", "A reflectance is a flat surface's at normal incidence, and the colour is that of its mirror reflection in daylight. They and ε are means over polarisations. The film is free-standing and has that mean ε, and the sunlight is AM1.5G. The sphere is far smaller than the wavelength, and a value for a range is a mean over photon energy. The dip is the lowest clear local minimum from 390 to 750 nm, and its place is only rough.", "These are the figures of the magnetic order that is given, and can change much with that order. The plasma energy and colour can be far off if the moments are false. Correlation, which makes the electrons of a narrow f band heavier, is left out, so the real plasma energies are probably lower. r²SCAN misplaces the f levels of Np, so the transitions from or to them are unreliable.", "The lowest plasmon is taken as the first energy at which ε₁ rises through zero with an ε₂ under 2, or under 5 if that zero is sharp. The strongest peak of energy loss can lie far higher. Over 8 eV ε₁ often grazes zero, so the plasmon can be many eV wide, and another zero could have counted. Its energy hasn't been tested against measurement.", "The remaining notes are on the crystal's structure and ground state.", "A partly filled 5f shell has several states in r²SCAN, and a calculation can end in one that is up to 0.1 eV per atom above the lowest, with another gap and another ranking of the magnetic orders. In our tests, r²SCAN's volumes for metals with moments on uranium, plutonium or americium ran from 6% too small to 15% too large.", "The ground state's moments on neptunium are the spins alone, without the orbital moments that spin–orbit coupling brings. The real moments on neptunium, and their order, may be quite different, and in many such metals they vanish.", "DFT can miss strong correlation in the 5f bands of neptunium, so the real states at the Fermi level may be quite different.", "r²SCAN can give a metal moments that are too large, or that the real one lacks, and can choose the wrong order."], "structure": {"cell": {"a": 5.761, "c": 12.374}, "sites": [["Ca", "6c", 0, 0, 0.3782], ["Np", "3a", 0, 0, 0], ["Ir", "9d", 0.5, 0, 0.5]], "relaxed_in": "r²SCAN", "starting_structure": "a guess, made by putting other elements into another crystal's structure, and relaxing or resizing it with learned potentials"}, "values": {"unscreened_plasma_energy_of_free_electrons_eV": 3.02, "least_unscreened_plasma_energy_over_polarisations_eV": 2.79, "polarisation_of_plasmon_and_onset": "along c", "lowest_plasmon_eV": 12.99, "interband_onset_eV": null, "reflectance_percent": {"450 nm": 52, "550 nm": 52, "633 nm": 50, "650 nm": 51}, "permittivity_at_633_nm": {"ε1": 8.0, "ε2": 21}, "dip_in_reflectance": {"wavelength_nm": 630, "reflectance_percent": 50}, "interband_ε2": {"0.5 eV": 28, "0.75 eV": 31, "1 eV": 34, "1.25 eV": 28, "1.5 eV": 26, "2 eV": 21, "3 eV": 20, "5 eV": 9.2}, "colour_CIELAB": {"L*": 77, "a*": -2, "b*": 0, "C*": 2}, "sunlight_absorbed_by_an_opaque_piece_percent": 46, "daylight_through_a_10_nm_film_percent": 19, "width_of_hyperbolic_range_eV": 0.0, "absorption_of_a_small_sphere_in_water_um2_per_um3": {"400 to 700 nm": 11, "700 to 1350 nm": 4.3}, "mean_interband_ε2_from_800_to_2500_nm": 30}, "ground_state": {"method": "r²SCAN", "program": "dft", "energy_above_hull_meV_per_atom": 0, "magnetic_order": "ferromagnetic"}, "notes_on_the_results": {"notes": ["The free electrons' plasma energy is 3.02 eV (2.8 across c and 3.4 along c). The plasmon is given for light polarised along c, where the crystal conducts best. That polarisation's ε₁ first rises through zero at 0.54 eV, but with an ε₂ of 35 that is too damped to count as a plasmon. The lowest zero that is sharp, or has little loss, is the plasmon at 12.99 eV.", "Up to 8 eV, the mean ε₂ of the transitions between bands has a local peak of 36 at 0.9 eV. For light polarised along c, the ε₂ of the transitions between bands is already over 1 at 0.3 eV, the lowest energy that is looked at, so no onset is given. A clear window, in which it stays under 1 just above the plasmon, is looked for only where the plasmon lies under 5 eV.", "The absorption of a small sphere of it in water has no strong, clear peak between 0.5 and 5 eV, but rises to 57 μm² per μm³ by 5 eV. The sphere's plasmon needs ε₁ near −3.5 and a small ε₂.", "From 2.56 eV to 2.89 eV, ε₁ is negative for one polarisation and positive for another, and that is the widest of several such stretches. But to count as hyperbolic it has to be larger in size than ε₂ in both, and no such range is 0.05 eV wide. Within that stretch it comes nearest at 2.72 eV, where ε is −1.0 + 19i across c and 10 + 20i along c."]}, "run_times": {"this_property": ["r²SCAN single point with independent-particle optics (6 atoms, 784 k-points, 72 empty bands, k·p interpolation between the k-points, spin-polarised): 36 min on 4 vCPUs (Intel Xeon)."]}}